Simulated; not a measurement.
{"formula": "Co2Ni3Ir", "space_group": "C2/m", "property": "magnetocrystalline anisotropy and orbital moments", "method": {"name": "r²SCAN with spin–orbit coupling, in the projected form, by second variation, summed by tetrahedra, without the spins' canting", "program": "dft", "known_error": "On 20 ferromagnetic metals in our tests, given their measured structures and orders, it had the measured easy direction for 16 and the anisotropy constant within a factor of two for 10, but another order can reverse its sign. r²SCAN has no unique form for spins that can tilt. On 60 random magnets with small cells, in the DFT code but with smearing, older PAW data and coarser k-meshes, the spin–orbit part in its multicollinear form, which we trust less, differed from the projected form's by a median of 21%, and had the other sign for 6."}, "notes": ["The anisotropy field is 2K/M, the magnetic hardness is √(K/μ₀M²), and the bound on the energy product is for a coercivity as large as that field.", "With so heavy an element, second variation can be a third off a self-consistent result.", "The anisotropy is for 0 K, and includes the dipolar energy. We haven't tested the orbital moments against measurements.", "An element's sites are numbered as they come in the structure.", "The remaining notes are on the crystal's structure and ground state.", "r²SCAN puts the magnetic metals Cr, Fe and Co too low in energy beside many of their compounds, so one that has been made can seem unstable, most of all where that element is among its competing phases.", "The magnetic orders were compared without spin–orbit coupling, which is strong on Ir, and can change which is lowest.", "r²SCAN can give a metal moments that are too large, or that the real one lacks, and can choose the wrong order."], "structure": {"cell": {"a": 15.292, "b": 2.571, "c": 8.189, "beta": 121.93}, "sites": [["Co", "4i", 0.0617, 0, 0.4299], ["Co", "4i", 0.2719, 0, 0.4012], ["Ni", "4i", 0.0549, 0, 0.9343], ["Ni", "4i", 0.2803, 0, 0.901], ["Ni", "4i", 0.3901, 0, 0.7643], ["Ir", "4i", 0.3899, 0, 0.2665]], "relaxed_in": "r²SCAN", "starting_structure": "a calculated one from the Alexandria database"}, "values": {"anisotropy_constant_MJ_per_m3": 5.48, "anisotropy_energy_meV_per_magnetic_atom": 0.47, "easy_axis": "[103]", "hard_axis": "b", "direction_is_clear_of_the_k_point_error": true, "anisotropy_field_T": 12, "magnetic_hardness_parameter": 2.26, "bound_on_the_energy_product_kJ_per_m3": 269, "spin_magnetisation_T": 1.16, "orbital_moments_μB": {"spins along [103]": {"Co1": 0.093, "Co2": 0.089, "Ni1": 0.045, "Ni2": 0.044, "Ni3": 0.052, "Ir": 0.093}, "spins along [4 0 −1]": {"Co1": 0.079, "Co2": 0.082, "Ni1": 0.051, "Ni2": 0.055, "Ni3": 0.052, "Ir": 0.096}}}, "ground_state": {"method": "r²SCAN", "program": "dft", "energy_above_hull_meV_per_atom": 55, "magnetic_order": "ferromagnetic"}, "notes_on_the_results": {"notes": ["Spin–orbit coupling is added to the collinear state by second variation. In r²SCAN the spin moments within atomic spheres are Co1 2.00, Co2 2.04, Ni1 0.79, Ni2 0.83, Ni3 0.88, Ir 0.74 μB. The magnetic atoms are taken to be those of Co1, Co2, Ni1, Ni2 and Ni3.", "The easiest direction is [103]. Spins along [4 0 −1] cost 0.47 meV per magnetic atom more, and along b, the hardest, 0.94. The barrier between the first two is K = 5.48 MJ/m³, to within about 0.17 from the k-points and how they are summed.", "In meV per magnetic atom, the energy along [4 0 −1] less that along [103] is made of +0.45 from spin–orbit coupling in second variation with smearing, +0.02 from removing the smearing and +0.00 from the dipolar fields between the atoms (without a sample's shape). Half the change in each element's spin–orbit energy is Co +0.06, Ni −0.10, Ir +0.47. That splits what two elements cause together equally between them, and would add up to the first part if second order were exact.", "Orbital moments are means over a site's atoms, projected on orthogonalised (Löwdin) atomic orbitals, in second variation, and positive where parallel to the atom's spin.", "The dipolar part is summed over the spin density of the run without spin–orbit coupling. It leaves out each atom's field on itself, taking an atom to be all the points that lie nearest to it.", "In its projected form, r²SCAN sees the spin density only along the direction that is being tested, so a tilt of the spins away from that direction has no exchange field. Symmetry lets the spins cant when they lie along some of these directions. The projected form leaves out the energy of that canting, which can exceed the whole anisotropy, and reverse its sign.", "The finest k-mesh has 3,000 points. The directions' energies are summed on it by tetrahedra, which have no smearing but converge more slowly with the k-mesh. The density, the spin and orbital moments and the elements' shares have a Gaussian smearing of 0.1 eV. The PAW data and the cutoff, of 627 eV, are the defaults of the DFT code."]}, "run_times": {"this_property": ["r²SCAN single point (12 atoms, 375 k-points, spin-polarised): 68 s on 8 vCPUs (Intel Xeon).", "NumPy and SciPy, dipolar sum over the spin density: 6 s on 8 vCPUs (Intel Xeon).", "r²SCAN single point with force-theorem magnetic anisotropy, continued from the converged state (12 atoms, 375 k-points, 3,000-point k-mesh for the non-self-consistent bands, spin-polarised): 12 min on 8 vCPUs (Intel Xeon).", "Together these used 1.8 vCPU-hours."]}}